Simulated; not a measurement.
{"formula": "LiMg2InSe4", "space_group": "Pmn2_1", "property": "point defect", "of": {"defect": "interstitial H"}, "method": {"name": "r²SCAN+rVV10 supercell at one k-point, searched from several starting structures in PBEsol, corrected for its size, and set against HSE06's band edges", "program": "VASP 6.6.1, with our DFT code for the band edges and the permittivity, and pydefect 0.10.1 for the correction", "known_error": "Hydrogen's levels were 0.07 eV from measured ones on average in eight semiconductors, though in wide gaps it came out deep where a shallow state is also seen; formation energies were 0.5 eV off for Schottky and Frenkel pairs, nearly all in halides, and a like calculation of neutral oxygen vacancies was 0.8 eV off."}, "notes": ["Charges from +1 to −1 were calculated, in a supercell of 48 atoms whose images lie 9.9 Å apart. There, at one mean-value k-point, away from Γ, VASP relaxed eleven defect structures with PBEsol, and then, with r²SCAN+rVV10, the best at each charge that the defect held. A relaxation stops, often at its first step in the second functional, once it is predicted to gain under 4 meV more in the first or 8 meV in the second, and that gain is counted. One that runs out of steps may have up to 50 meV left. The size correction (after Kumagai and Oba) uses a static permittivity of 7.0 to 7.6 by axis.", "Only its likeliest places were calculated, so a lower one may have been missed. Only the nearest neighbours are listed, so longer bonds may be left out. HSE06 often makes so wide a gap too narrow, by a few tenths of an eV or, in the widest, by over 2 eV, so levels may lie further from one edge or both than is given, and one just inside the true gap may be missed. The edges' error also passes into the formation energies of charged states, and of those with a shallow or localised carrier.", "The remaining notes are on the crystal's structure and ground state.", "The gap in r²SCAN+rVV10 is typically 20 to 30% too narrow, by our tests."], "caution": "Some of these results are doubtful; see the notes after them.", "structure": {"cell": {"a": 8.431, "b": 7.248, "c": 6.813}, "sites": [["Li", "2a", 0, 0.1624, 0], ["Mg", "4b", 0.2486, 0.3324, 0.4988], ["In", "2a", 0, 0.8309, 0.4977], ["Se", "2a", 0, 0.1668, 0.6269], ["Se", "2a", 0, 0.8313, 0.1171], ["Se", "4b", 0.246, 0.3326, 0.1211]], "relaxed_in": "r²SCAN+rVV10", "starting_structure": "a calculated one from the Alexandria database"}, "values": {"host_band_gap_eV": 3.11, "stable_charges": [1, -1], "transition_levels": [{"charges": "+1/-1", "above_valence_band_eV": 2.0, "below_conduction_band_eV": 1.1}], "formation_energy_with_fermi_level_at_valence_band_top_eV": {"+1": -0.04, "-1": 3.96}, "formation_energy_with_fermi_level_in_mid_gap_eV": 1.51, "growth_for_these_energies": {"favours_the_defect": "most", "chemical_potentials_from_elements_at_0_K_eV": {"H": -0.71}, "in_equilibrium_with": ["H₂ gas at 1000 K and 1 bar"]}}, "ground_state": {"method": "r²SCAN+rVV10", "program": "our DFT code", "energy_above_hull_meV_per_atom": 13, "magnetic_order": "none"}, "notes_on_the_results": {"notes": ["Aligned by the mean electrostatic potential, HSE06's valence-band top lies 0.32 eV below r²SCAN+rVV10's, and its conduction-band bottom 0.15 eV above r²SCAN+rVV10's, whose gap is 2.64 eV with the supercell's settings. Unless it is said below, a deep level stays put while those edges move, so its depth changes by that edge's shift.", "The level (+1/−1) takes more than one electron at once (negative U), and there the charge 0 lies 0.55 eV higher with its electron self-trapped (and its self-interaction taken out).", "At a charge of +1, it has 1 Se at 1.48 Å, and one Li atom has moved 1.3 Å away from it. At a charge of −1, it has 1 In at 2.03 Å and 2 Mg at 2.11 Å.", "These further numbers aren't settled. The distortion that traps the electron costs 0.69 eV, so that its light would peak at 1.87 eV.", "With the Fermi level at the valence-band top, the formation energy is 2.51 eV at a charge of 0. By these runs that charge is never stable.", "H₂ is taken as no richer than at 1000 K and 1 bar, and all else is at 0 K. With the Fermi level less than 0.04 eV above the valence-band top its energy is below zero, so it would form until it had pushed the Fermi level back."]}, "run_times": {"this_property": ["Our DFT code, r²SCAN single point, 2 runs (16 atoms): 16 s (24 k-points) and 33 s (96 k-points) on 4 vCPUs (Intel Xeon).", "Our DFT code, r²SCAN single point with band energies (16 atoms, 24 k-points, bands at 54 k-points): 28 s on 16 vCPUs (Intel Xeon).", "Our DFT code, r²SCAN single point with band energies, 2 runs (16 atoms, bands at 4 k-points): 20 s (24 k-points) and 26 s (54 k-points) on 4 vCPUs (Intel Xeon).", "Our DFT code, HSE06 single point with band energies (16 atoms, 36 k-points, bands at 2 k-points): 3.5 min on 16 vCPUs (Intel Xeon).", "Our DFT code, r²SCAN DFPT Γ-point phonons, permittivity and Born charges with their ground state (16 atoms, 36 k-points, further k-points of its own for the field's response): 2.1 min on 16 vCPUs (Intel Xeon).", "pydefect, finite-size charge corrections, 15 runs: 2 to 4 s each on 4 vCPUs, summing to 43 s.", "Its runs, timed or not, include those on the perfect crystal, and any on an element, but not those behind its hull of competing phases."]}}